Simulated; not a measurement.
{"material": "amorphous SiO₂/largely crystalline HfO₂ with an oxide layer of 75% Li and 25% Al", "family": "dipole layers between amorphous silica and largely crystalline hafnia", "design": {"dopant": "Al", "codopant": "Li", "share": 75}, "added_cations_1e14_per_cm2": {"Al": 1.81, "Li": 5.44}, "method": "Learned potentials made this structure. NEP89 quenched the two films, and PET-MAD relaxed them, and then, with every mass set to 25 u, melted the middle of the stack at 5000 K, held it at 3200 K for 4.5 ps, cooled it to 1400 K in 9 ps and then to 100 K, and relaxed it. r²SCAN at 500 eV (PAW, Γ point, dipole correction) then relaxed it for up to 12 steps, towards 0.12 eV/Å. Atoms tagged 0 stayed where the potentials put them, and those tagged 2 moved as one body. The undoped stacks' and crystalline oxides' values were calculated beforehand in the DFT code, with the same PAW files. A threshold shift is the vacuum step of a blank, which is the same stack with a layer of HfO₂, less this stack's.", "check_against_measurements": "This method missed its check: for six elements, differences between mean shifts were 0.32 V off, where 0.25 was allowed and predicting no change gives 0.44. That supports a large change's direction, and not its size. The other quantities are unchecked. Measured with Al alone, in other stacks: +40 mV for each 10¹⁴/cm² (Suarez-Segovia et al., IEEE Electron Device Letters), and +0.12 V for 0.56 nm of its oxide (Zheng et al., IEEE Transactions on Electron Devices, 2022). No measured shift was compared for Li.", "limits": "There is no silicon channel, gate metal or fixed charge, and the layer was put at the interface by hand. The potentials have no explicit long-range electrostatics. PET-MAD's energies favour large dipoles more than r²SCAN's do, so it probably exaggerates differences between layers. The slab's free faces can set its gap. The melt's height is fixed by an assumed volume for each oxide, which the added thickness mostly repeats.", "note": "This is one small glass. Its step scatters from glass to glass by 0.6 to 1.2 V, depending on the layer, so only the mean of many is a prediction. A state's shares are as the DFT code divides it among the atoms, and another division would give other shares.", "zero_of_the_shifts": "The blank only adds HfO₂ to HfO₂, which should shift nothing, yet its vacuum step lies 0.26 ± 0.05 V from that of the stack with no layer, for an unknown cause. So the zero of these shifts is unsure by about that much, and those from the blank were mostly more negative than the measured ones.", "threshold_shift_of_all_cells_V": {"mean": -0.633, "standard_error": 0.081, "cells": 126, "mean_from_the_stack_with_no_layer": -0.372}, "r2SCAN": {"vacuum_step_hafnia_less_silica_eV": 0.461, "slab_gap_eV": 3.939, "highest_filled_state_shares": {"O": 0.95, "Si": 0.0, "Hf": 0.05, "Li": 0.0, "Al": 0.0}, "lowest_empty_state_shares": {"O": 0.7, "Si": 0.25, "Hf": 0.02, "Li": 0.04, "Al": 0.0}, "threshold_shift_V": -1.751, "largest_force_left_eV_per_angstrom": 0.046, "dopants": {"Al": {"effective_coordination_number": 3.97, "oxygen_bond_angstrom": 1.765, "share_of_its_oxygens_on_Si": 0.25, "share_of_its_oxygens_on_Hf": 0.75}, "Li": {"effective_coordination_number": 3.18, "oxygen_bond_angstrom": 1.985, "share_of_its_oxygens_on_Si": 0.5, "share_of_its_oxygens_on_Hf": 0.75}}, "Si_O_Si_bridges": 42, "oxygens_on_one_Si": 12, "O_O_bonds": 0}, "structure_from_the_learned_potentials": {"cell_angstrom": [10.5, 10.5, 27.0], "elements": "O O O Si O Si Si Si Si O O O Si O O Si O O Si O Si O O Si O Si O Si O Si O O O O O Si O O Si O Si O O O O O O Si O O O O O O O Si O Si Si Si Si O Si O O O O O Si O O O O Hf O Hf Hf O O O O O O O O O Hf Hf O O O Hf O Hf O O O O Hf O Hf O O O Hf O Hf Hf O O O O Hf Hf Hf O Hf Hf O Hf O O O Hf Hf Hf O O O Hf O Hf O O O O O O O O Hf O O O Li O O O O Al Li Al O O Li Li Li Li", "tags": "10100111100101111100001100001000111111010101001000010001111010110101010022122122122221112121112222212211211121221221111211112212122111212111122211111111111111", "positions_angstrom": [[2.904, 5.182, 10.011], [8.64, 5.703, 7.316], [1.955, 9.776, 8.961], [5.654, 4.928, 6.506], [6.681, 10.021, 8.615], [6.118, 1.016, 8.913], [3.134, 5.282, 11.659], [2.846, 8.052, 11.986], [1.674, 4.828, 9.032], [6.353, 4.644, 7.952], [8.553, 8.902, 7.197], [1.642, 2.517, 11.81], [1.719, 0.686, 8.297], [10.091, 10.315, 12.369], [6.82, 6.279, 11.645], [9.54, 9.158, 11.377], [4.955, 0.709, 10.082], [9.563, 2.214, 10.761], [2.967, 1.622, 5.727], [2.766, 3.223, 5.416], [8.082, 9.222, 8.695], [2.188, 3.916, 7.785], [7.6, 7.807, 9.515], [0.63, 2.587, 10.572], [8.873, 7.211, 5.168], [7.969, 4.474, 8.162], [9.904, 9.843, 5.156], [2.728, 4.519, 6.37], [8.138, 8.611, 12.003], [0.227, 0.651, 5.697], [0.451, 7.987, 6.538], [4.494, 1.259, 5.234], [7.405, 3.555, 11.765], [9.218, 9.72, 9.802], [8.431, 4.37, 9.674], [2.778, 8.411, 9.095], [1.388, 1.707, 9.467], [5.86, 8.816, 11.273], [8.563, 2.838, 5.774], [8.166, 1.534, 14.585], [8.208, 5.837, 5.745], [7.176, 1.983, 9.66], [2.876, 1.287, 7.322], [7.031, 4.637, 13.897], [8.455, 3.114, 7.388], [5.592, 3.574, 5.64], [3.991, 4.035, 12.152], [9.53, 8.482, 5.984], [0.432, 0.506, 7.313], [6.58, 5.996, 5.698], [1.726, 0.815, 5.035], [2.216, 7.762, 10.469], [4.114, 5.325, 6.631], [0.811, 6.047, 8.324], [7.326, 1.817, 5.359], [7.084, 7.796, 11.091], [6.98, 9.794, 16.038], [8.158, 2.948, 10.499], [4.694, 9.644, 10.598], [1.43, 6.865, 7.072], [10.3, 4.459, 15.98], [1.761, 5.754, 5.921], [7.609, 5.061, 12.441], [0.55, 4.104, 9.939], [8.563, 4.352, 5.089], [4.323, 8.809, 9.264], [5.712, 1.647, 7.473], [3.508, 9.546, 11.72], [5.797, 2.002, 5.902], [10.395, 7.771, 11.459], [2.737, 7.598, 7.702], [9.898, 2.016, 5.393], [8.246, 3.187, 20.151], [9.72, 10.186, 21.536], [3.712, 2.885, 17.359], [9.722, 3.186, 21.536], [1.882, 8.436, 20.433], [7.075, 8.325, 18.336], [0.516, 4.934, 21.904], [2.996, 6.686, 20.148], [8.871, 3.73, 15.965], [5.716, 6.688, 19.954], [8.574, 1.437, 21.964], [3.323, 4.936, 21.962], [8.244, 6.689, 20.152], [4.515, 8.18, 16.918], [7.885, 1.062, 16.631], [2.789, 8.373, 15.423], [0.515, 8.437, 21.906], [6.783, 1.6, 18.26], [5.715, 10.186, 19.955], [5.906, 6.846, 17.759], [6.891, 4.917, 18.319], [0.826, 6.817, 17.908], [0.469, 3.185, 19.948], [5.764, 1.436, 21.911], [2.998, 3.186, 20.148], [8.575, 8.438, 21.965], [4.469, 3.185, 21.538], [7.204, 6.757, 16.225], [7.133, 1.437, 20.44], [3.322, 1.437, 21.961], [9.165, 5.508, 12.342], [4.34, 0.39, 16.646], [7.134, 4.937, 20.438], [9.568, 10.241, 15.791], [5.684, 3.31, 17.792], [0.322, 10.12, 17.722], [0.466, 10.185, 19.949], [0.981, 3.46, 16.471], [0.467, 6.687, 19.949], [8.576, 4.939, 21.964], [8.46, 8.279, 16.139], [7.131, 8.438, 20.441], [1.885, 4.934, 20.433], [1.696, 1.174, 18.108], [1.462, 3.442, 13.644], [2.897, 4.664, 16.651], [2.12, 6.617, 16.198], [4.466, 10.186, 21.539], [1.747, 8.545, 18.359], [0.367, 5.062, 14.569], [1.871, 5.126, 18.352], [0.089, 6.691, 13.234], [1.884, 1.437, 20.432], [9.72, 6.687, 21.536], [1.762, 9.898, 16.13], [5.764, 4.936, 21.908], [4.347, 9.084, 14.528], [4.467, 6.685, 21.538], [5.719, 3.185, 19.954], [10.094, 0.87, 14.076], [9.822, 8.29, 17.589], [9.473, 1.15, 17.839], [3.322, 8.436, 21.96], [4.732, 5.202, 17.064], [0.515, 1.437, 21.904], [1.562, 1.493, 14.576], [6.503, 2.774, 16.02], [9.95, 5.688, 16.971], [2.669, 1.395, 16.376], [2.994, 10.186, 20.149], [8.244, 10.187, 20.152], [5.763, 8.436, 21.913], [3.564, 2.395, 11.381], [9.568, 7.637, 14.583], [1.648, 5.282, 12.402], [10.088, 2.775, 13.572], [3.102, 3.827, 14.82], [7.687, 3.243, 14.773], [4.777, 4.214, 13.856], [5.238, 9.544, 15.96], [1.937, 8.004, 13.376], [3.814, 6.728, 12.08], [8.123, 5.242, 16.98], [0.192, 2.619, 18.164], [4.407, 10.088, 18.534], [9.809, 5.902, 10.467]]}, "structure_after_r2SCAN": {"cell_angstrom": [10.5, 10.5, 27.0], "elements": "O O O Si O Si Si Si Si O O O Si O O Si O O Si O Si O O Si O Si O Si O Si O O O O O Si O O Si O Si O O O O O O Si O O O O O O O Si O Si Si Si Si O Si O O O O O Si O O O O Hf O Hf Hf O O O O O O O O O Hf Hf O O O Hf O Hf O O O O Hf O Hf O O O Hf O Hf Hf O O O O Hf Hf Hf O Hf Hf O Hf O O O Hf Hf Hf O O O Hf O Hf O O O O O O O O Hf O O O Li O O O O Al Li Al O O Li Li Li Li", "tags": "10100111100101111100001100001000111111010101001000010001111010110101010022122122122221112121112222212211211121221221111211112212122111212111122211111111111111", "positions_angstrom": [[2.944, 5.213, 9.979], [8.64, 5.703, 7.316], [1.97, 9.779, 8.946], [5.654, 4.928, 6.506], [6.681, 10.021, 8.615], [6.136, 1.025, 8.909], [3.188, 5.353, 11.631], [2.856, 8.111, 11.966], [1.695, 4.842, 9.035], [6.353, 4.644, 7.952], [8.553, 8.902, 7.197], [1.695, 2.567, 11.748], [1.719, 0.686, 8.297], [10.13, 10.355, 12.254], [6.784, 6.328, 11.558], [9.56, 9.182, 11.31], [4.952, 0.743, 10.046], [9.577, 2.219, 10.708], [2.967, 1.622, 5.727], [2.766, 3.223, 5.416], [8.082, 9.222, 8.695], [2.188, 3.916, 7.785], [7.599, 7.821, 9.487], [0.644, 2.608, 10.546], [8.873, 7.211, 5.168], [7.969, 4.474, 8.162], [9.904, 9.843, 5.156], [2.728, 4.519, 6.37], [8.158, 8.652, 11.955], [0.227, 0.651, 5.697], [0.451, 7.987, 6.538], [4.494, 1.259, 5.234], [7.434, 3.606, 11.75], [9.224, 9.751, 9.749], [8.448, 4.381, 9.66], [2.798, 8.418, 9.087], [1.38, 1.719, 9.439], [5.881, 8.892, 11.246], [8.563, 2.838, 5.774], [8.135, 1.638, 14.366], [8.208, 5.837, 5.745], [7.186, 1.998, 9.657], [2.876, 1.287, 7.322], [7.011, 4.775, 13.812], [8.455, 3.114, 7.388], [5.592, 3.574, 5.64], [4.072, 4.123, 12.118], [9.53, 8.482, 5.984], [0.432, 0.506, 7.313], [6.58, 5.996, 5.698], [1.726, 0.815, 5.035], [2.234, 7.775, 10.451], [4.114, 5.325, 6.631], [0.811, 6.047, 8.324], [7.326, 1.817, 5.359], [7.084, 7.846, 11.06], [6.958, 9.984, 15.829], [8.175, 2.967, 10.493], [4.697, 9.684, 10.564], [1.43, 6.865, 7.072], [10.27, 4.559, 15.876], [1.761, 5.754, 5.921], [7.612, 5.156, 12.364], [0.565, 4.127, 9.93], [8.563, 4.352, 5.089], [4.341, 8.829, 9.234], [5.712, 1.647, 7.473], [3.495, 9.605, 11.655], [5.797, 2.002, 5.902], [10.4, 7.799, 11.359], [2.737, 7.598, 7.702], [9.898, 2.016, 5.393], [8.306, 3.367, 19.907], [9.78, 10.366, 21.292], [3.738, 3.08, 17.253], [9.781, 3.366, 21.292], [1.942, 8.616, 20.189], [7.201, 8.45, 18.024], [0.576, 5.114, 21.66], [3.055, 6.866, 19.904], [8.86, 3.796, 15.798], [5.776, 6.868, 19.71], [8.634, 1.617, 21.72], [3.383, 5.116, 21.718], [8.304, 6.869, 19.908], [4.539, 8.408, 16.768], [7.893, 1.241, 16.432], [2.808, 8.548, 15.401], [0.575, 8.617, 21.662], [6.791, 1.77, 18.035], [5.775, 10.366, 19.711], [5.913, 6.992, 17.522], [6.896, 5.099, 18.063], [0.818, 6.983, 17.68], [0.529, 3.365, 19.704], [5.824, 1.616, 21.667], [3.058, 3.366, 19.904], [8.635, 8.618, 21.721], [4.529, 3.365, 21.294], [7.153, 6.921, 15.953], [7.193, 1.617, 20.196], [3.382, 1.617, 21.717], [9.155, 5.62, 12.277], [4.345, 0.6, 16.356], [7.194, 5.117, 20.194], [9.534, 10.368, 15.623], [5.704, 3.476, 17.575], [0.362, 10.31, 17.506], [0.526, 10.365, 19.705], [0.975, 3.584, 16.327], [0.527, 6.867, 19.705], [8.636, 5.119, 21.72], [8.39, 8.462, 16.093], [7.191, 8.618, 20.197], [1.945, 5.114, 20.189], [1.741, 1.364, 17.897], [1.404, 3.528, 13.547], [2.915, 4.813, 16.468], [2.099, 6.731, 15.957], [4.526, 10.366, 21.295], [1.836, 8.675, 18.072], [0.337, 5.152, 14.46], [1.918, 5.306, 18.125], [0.091, 6.815, 13.217], [1.943, 1.616, 20.188], [9.78, 6.867, 21.292], [1.755, 10.119, 15.928], [5.824, 5.115, 21.664], [4.309, 9.171, 14.344], [4.527, 6.865, 21.294], [5.779, 3.365, 19.71], [10.059, 0.959, 13.918], [9.876, 8.473, 17.436], [9.502, 1.334, 17.615], [3.382, 8.616, 21.716], [4.753, 5.398, 16.743], [0.575, 1.617, 21.66], [1.46, 1.598, 14.415], [6.472, 2.905, 15.789], [9.9, 5.79, 16.85], [2.688, 1.643, 16.141], [3.054, 10.366, 19.905], [8.304, 10.367, 19.908], [5.823, 8.616, 21.669], [3.616, 2.482, 11.385], [9.585, 7.744, 14.54], [1.702, 5.34, 12.351], [10.045, 2.882, 13.368], [3.094, 3.666, 14.763], [7.692, 3.338, 14.569], [4.837, 4.192, 13.849], [5.236, 9.734, 15.713], [1.91, 8.086, 13.306], [3.848, 6.807, 12.052], [8.052, 5.392, 16.649], [0.223, 2.749, 17.976], [4.435, 10.315, 18.296], [9.868, 6.002, 10.466]]}, "run_times": ["melt and quench of 2 cells with the learned potential PET-MAD, 64 runs (158 atoms): 1,994 to 8,509 s each on 4 vCPUs (AMD EPYC, Intel Xeon).", "r²SCAN relaxation, 126 runs (158 atoms): 89 to 1,089 s each on 16 vCPUs (AMD EPYC, Intel Xeon).", "HSE06 single point, 4 runs (158 atoms): 384 to 628 s each on 16 vCPUs (AMD EPYC, Intel Xeon)."]}